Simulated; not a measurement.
{"material": "amorphous Ge₀.₉Tb₀.₁O₁.₉₅ on GaN", "family": "amorphous insulators on GaN and silicon carbide", "design": {"channel": "GaN", "host": "Ge", "guest": "Tb", "share": 0.1, "nitrogen": 0}, "what": "one periodic stack of amorphous Ge₀.₉Tb₀.₁O₁.₉₅ and GaN(0001), with two interfaces", "formula": "Ga120Tb4Ge36H18N120O87", "method": "Quenched from the melt with the learned potential PET-MAD, and partly relaxed in r²SCAN (our DFT code) with the channel's inner planes held. The barriers use this stack's line-up, HSE06 edges for the channel, and dielectric-dependent PBE0 edges for the vibrating glass. The channel is two mirrored halves, whose backs are capped with hydrogen and face each other across a gap.", "check_against_measurements": {"summary": "Barriers for holes were compared with 18 photoemission values from three groups, mostly of simple oxides on GaN. A change of insulator within one group's values was 0.63 eV off, against 1.03 eV for predicting no change, but among the metal oxides alone it was hardly better than predicting no change. Barriers for electrons failed the same check (1.6 eV off, no better than no change), and oxynitrides, the interface's own dipole and the other properties are unchecked.", "properties": {"barrier for holes": {"bar": "missed, with an error in a change of 0.63 eV, where 0.5 was allowed and predicting no change gives 1.03", "least_change_taken_as_resolved": "0.65 eV"}}, "failed": {"barrier for electrons": "an error in a change of 1.63 eV, against a bar of 0.50 and 1.60 for predicting no change"}}, "known_limit": "Against 12 measured cases on GaN and SiC, ten of this method's conduction edges were within about 0.8 eV, as often high as low. MgO's was about 3 eV too low, and that of an oxide of Al and Ti 1.5 eV too high. So a change in the barrier for electrons between insulators was no better than predicting none. Where our DFT code holds a lanthanide's 4f shell in the core, it uses pslibrary's PAW files with an added f projector. That projector was set by agreement with VASP, so a repeat in VASP isn't wholly independent.", "caveats": ["The learned potential treated Tb as Y. DFT has Tb with its 4f shell in the core, so the edges leave out any 4f levels.", "By our own rule, a cell is partly crystallised if its cations' strongest Bragg peak is over half a perfect crystal's. Glassy ones have 0.15 to 0.4 of it, and some lie between.", "The hybrid's gaps of these glasses can miss those of real films by about 2 eV either way. Silica's is 9.9 eV against a measured 8.9 (Afanas'ev and Stesmans, 2000), and MgO's barriers on GaN are 2.3 eV for holes and 0.1 for electrons, against a measured 1.2 and 2.8 (Supardan and colleagues, 2019)."], "quench_ps": 13.8, "partly_crystallised": false, "strongest_bragg_peak_of_the_cations": 0.253, "barriers_ev": {"electrons": 0.932, "holes": 2.385}, "r2scan_gap_at_one_k_point_ev": 2.403, "largest_force_left_ev_angstrom": 0.114, "structure_from_learned_potential": {"lattice_angstrom": [[9.567, 5.524, 0.0], [-9.567, 5.524, 0.0], [0.0, 0.0, 47.777]], "sites_fractional": [["Ga", 0.0074, 0.5049, 0.5889], ["Ga", 0.1748, 0.8378, 0.5868], ["Ga", 0.0059, 0.0035, 0.586], ["Ga", 0.1724, 0.3355, 0.5871], ["Ga", 0.3372, 0.6683, 0.5881], ["Ga", 0.3379, 0.1693, 0.588], ["Ga", 0.5028, 0.5005, 0.584], ["Ga", 0.6674, 0.8358, 0.5849], ["Ga", 0.5024, 0.0022, 0.5865], ["Ga", 0.6757, 0.3387, 0.5883], ["Ga", 0.8386, 0.6722, 0.5874], ["Ga", 0.8347, 0.1664, 0.5886], ["N", 0.172, 0.6696, 0.5737], ["N", 0.3387, 0.0062, 0.5733], ["N", 0.1724, 0.1699, 0.5732], ["N", 0.3375, 0.5025, 0.5728], ["N", 0.5002, 0.8343, 0.573], ["N", 0.5081, 0.3356, 0.5738], ["N", 0.6715, 0.668, 0.5733], ["N", 0.8369, 0.0019, 0.5736], ["N", 0.6714, 0.1712, 0.5741], ["N", 0.8414, 0.5074, 0.5746], ["N", 0.0042, 0.8339, 0.5738], ["N", 0.0024, 0.3337, 0.5753], ["Ga", 0.1673, 0.6668, 0.5333], ["Ga", 0.334, 0.0011, 0.5329], ["Ga", 0.168, 0.1675, 0.5329], ["Ga", 0.3332, 0.5006, 0.5326], ["Ga", 0.4989, 0.8329, 0.5327], ["Ga", 0.5012, 0.3327, 0.533], ["Ga", 0.6678, 0.6668, 0.5324], ["Ga", 0.8342, 0.0011, 0.5329], ["Ga", 0.6674, 0.1675, 0.5334], ["Ga", 0.8347, 0.5011, 0.5335], ["Ga", 0.0006, 0.8329, 0.533], ["Ga", 1.0, 0.3333, 0.5339], ["N", 0.0, 0.5, 0.5195], ["N", 0.1667, 0.8333, 0.5195], ["N", 0.0, 0.0, 0.5195], ["N", 0.1667, 0.3333, 0.5195], ["N", 0.3333, 0.6667, 0.5195], ["N", 0.3333, 0.1667, 0.5195], ["N", 0.5, 0.5, 0.5195], ["N", 0.6667, 0.8333, 0.5195], ["N", 0.5, 0.0, 0.5195], ["N", 0.6667, 0.3333, 0.5195], ["N", 0.8333, 0.6667, 0.5195], ["N", 0.8333, 0.1667, 0.5195], ["Ga", 0.0, 0.5, 0.4785], ["Ga", 0.1667, 0.8333, 0.4785], ["Ga", 0.0, 0.0, 0.4785], ["Ga", 0.1667, 0.3333, 0.4785], ["Ga", 0.3333, 0.6667, 0.4785], ["Ga", 0.3333, 0.1667, 0.4785], ["Ga", 0.5, 0.5, 0.4785], ["Ga", 0.6667, 0.8333, 0.4785], ["Ga", 0.5, 0.0, 0.4785], ["Ga", 0.6667, 0.3333, 0.4785], ["Ga", 0.8333, 0.6667, 0.4785], ["Ga", 0.8333, 0.1667, 0.4785], ["N", 0.1667, 0.6667, 0.4651], ["N", 0.3333, 1.0, 0.4651], ["N", 0.1667, 0.1667, 0.4651], ["N", 0.3333, 0.5, 0.4651], ["N", 0.5, 0.8333, 0.4651], ["N", 0.5, 0.3333, 0.4651], ["N", 0.6667, 0.6667, 0.4651], ["N", 0.8333, 1.0, 0.4651], ["N", 0.6667, 0.1667, 0.4651], ["N", 0.8333, 0.5, 0.4651], ["N", 0.0, 0.8333, 0.4651], ["N", 1.0, 0.3333, 0.4651], ["Ga", 0.1667, 0.6667, 0.4242], ["Ga", 0.3333, 1.0, 0.4242], ["Ga", 0.1667, 0.1667, 0.4242], ["Ga", 0.3333, 0.5, 0.4242], ["Ga", 0.5, 0.8333, 0.4242], ["Ga", 0.5, 0.3333, 0.4242], ["Ga", 0.6667, 0.6667, 0.4242], ["Ga", 0.8333, 1.0, 0.4242], ["Ga", 0.6667, 0.1667, 0.4242], ["Ga", 0.8333, 0.5, 0.4242], ["Ga", 0.0, 0.8333, 0.4242], ["Ga", 1.0, 0.3333, 0.4242], ["N", 0.0, 0.5, 0.4108], ["N", 0.1667, 0.8333, 0.4108], ["N", 0.0, 0.0, 0.4108], ["N", 0.1667, 0.3333, 0.4108], ["N", 0.3333, 0.6667, 0.4108], ["N", 0.3333, 0.1667, 0.4108], ["N", 0.5, 0.5, 0.4108], ["N", 0.6667, 0.8333, 0.4108], ["N", 0.5, 0.0, 0.4108], ["N", 0.6667, 0.3333, 0.4108], ["N", 0.8333, 0.6667, 0.4108], ["N", 0.8333, 0.1667, 0.4108], ["Ga", 0.0, 0.5, 0.3698], ["Ga", 0.1667, 0.8333, 0.3698], ["Ga", 0.0, 0.0, 0.3698], ["Ga", 0.1667, 0.3333, 0.3698], ["Ga", 0.3333, 0.6667, 0.3698], ["Ga", 0.3333, 0.1667, 0.3698], ["Ga", 0.5, 0.5, 0.3698], ["Ga", 0.6667, 0.8333, 0.3698], ["Ga", 0.5, 0.0, 0.3698], ["Ga", 0.6667, 0.3333, 0.3698], ["Ga", 0.8333, 0.6667, 0.3698], ["Ga", 0.8333, 0.1667, 0.3698], ["N", 0.1667, 0.6667, 0.3564], ["N", 0.3333, 1.0, 0.3564], ["N", 0.1667, 0.1667, 0.3564], ["N", 0.3333, 0.5, 0.3564], ["N", 0.5, 0.8333, 0.3564], ["N", 0.5, 0.3333, 0.3564], ["N", 0.6667, 0.6667, 0.3564], ["N", 0.8333, 1.0, 0.3564], ["N", 0.6667, 0.1667, 0.3564], ["N", 0.8333, 0.5, 0.3564], ["N", 0.0, 0.8333, 0.3564], ["N", 1.0, 0.3333, 0.3564], ["H", 0.3333, 1.0, 0.3351], ["H", 0.1667, 0.1667, 0.3351], ["H", 0.3333, 0.5, 0.3351], ["H", 0.5, 0.8333, 0.3351], ["H", 0.6667, 0.6667, 0.3351], ["H", 0.6667, 0.1667, 0.3351], ["H", 0.8333, 0.5, 0.3351], ["H", 0.0, 0.8333, 0.3351], ["H", 1.0, 0.3333, 0.3351], ["Ga", 0.0044, 0.4957, 0.0], ["Ga", 0.1697, 0.8343, 0.0006], ["Ga", 0.9984, 0.9967, 0.004], ["Ga", 0.1837, 0.3314, 0.9999], ["Ga", 0.3376, 0.6699, 0.9983], ["Ga", 0.3422, 0.1761, 0.9978], ["Ga", 0.5057, 0.5033, 0.0001], ["Ga", 0.6654, 0.8349, 0.0014], ["Ga", 0.4935, 0.9978, 0.9978], ["Ga", 0.6526, 0.3198, 0.9976], ["Ga", 0.8315, 0.6628, 0.9999], ["Ga", 0.8407, 0.1667, 0.9995], ["N", 0.1681, 0.6659, 0.0126], ["N", 0.3317, 0.0034, 0.0132], ["N", 0.167, 0.1594, 0.0145], ["N", 0.3396, 0.502, 0.0139], ["N", 0.4993, 0.8322, 0.0142], ["N", 0.5025, 0.3379, 0.0146], ["N", 0.671, 0.6692, 0.0132], ["N", 0.8336, 0.9995, 0.0149], ["N", 0.6698, 0.1626, 0.0117], ["N", 0.8296, 0.4922, 0.0105], ["N", 0.997, 0.8266, 0.0138], ["N", 0.0104, 0.331, 0.0128], ["Ga", 0.1678, 0.6667, 0.0538], ["Ga", 0.3337, 0.0014, 0.0537], ["Ga", 0.168, 0.1666, 0.0547], ["Ga", 0.3343, 0.5005, 0.0541], ["Ga", 0.4992, 0.8329, 0.0542], ["Ga", 0.5, 0.3336, 0.0544], ["Ga", 0.6669, 0.6669, 0.0542], ["Ga", 0.8328, 0.0003, 0.055], ["Ga", 0.6666, 0.1656, 0.0532], ["Ga", 0.8321, 0.4982, 0.0532], ["Ga", 0.9998, 0.8319, 0.0547], ["Ga", 0.0018, 0.3324, 0.0538], ["N", 0.0, 0.5, 0.0678], ["N", 0.1667, 0.8333, 0.0678], ["N", 0.0, 0.0, 0.0678], ["N", 0.1667, 0.3333, 0.0678], ["N", 0.3333, 0.6667, 0.0678], ["N", 0.3333, 0.1667, 0.0678], ["N", 0.5, 0.5, 0.0678], ["N", 0.6667, 0.8333, 0.0678], ["N", 0.5, 0.0, 0.0678], ["N", 0.6667, 0.3333, 0.0678], ["N", 0.8333, 0.6667, 0.0678], ["N", 0.8333, 0.1667, 0.0678], ["Ga", 0.0, 0.5, 0.1087], ["Ga", 0.1667, 0.8333, 0.1087], ["Ga", 0.0, 0.0, 0.1087], ["Ga", 0.1667, 0.3333, 0.1087], ["Ga", 0.3333, 0.6667, 0.1087], ["Ga", 0.3333, 0.1667, 0.1087], ["Ga", 0.5, 0.5, 0.1087], ["Ga", 0.6667, 0.8333, 0.1087], ["Ga", 0.5, 0.0, 0.1087], ["Ga", 0.6667, 0.3333, 0.1087], ["Ga", 0.8333, 0.6667, 0.1087], ["Ga", 0.8333, 0.1667, 0.1087], ["N", 0.1667, 0.6667, 0.1221], ["N", 0.3333, 1.0, 0.1221], ["N", 0.1667, 0.1667, 0.1221], ["N", 0.3333, 0.5, 0.1221], ["N", 0.5, 0.8333, 0.1221], ["N", 0.5, 0.3333, 0.1221], ["N", 0.6667, 0.6667, 0.1221], ["N", 0.8333, 1.0, 0.1221], ["N", 0.6667, 0.1667, 0.1221], ["N", 0.8333, 0.5, 0.1221], ["N", 0.0, 0.8333, 0.1221], ["N", 1.0, 0.3333, 0.1221], ["Ga", 0.1667, 0.6667, 0.1631], ["Ga", 0.3333, 1.0, 0.1631], ["Ga", 0.1667, 0.1667, 0.1631], ["Ga", 0.3333, 0.5, 0.1631], ["Ga", 0.5, 0.8333, 0.1631], ["Ga", 0.5, 0.3333, 0.1631], ["Ga", 0.6667, 0.6667, 0.1631], ["Ga", 0.8333, 1.0, 0.1631], ["Ga", 0.6667, 0.1667, 0.1631], ["Ga", 0.8333, 0.5, 0.1631], ["Ga", 0.0, 0.8333, 0.1631], ["Ga", 1.0, 0.3333, 0.1631], ["N", 0.0, 0.5, 0.1765], ["N", 0.1667, 0.8333, 0.1765], ["N", 0.0, 0.0, 0.1765], ["N", 0.1667, 0.3333, 0.1765], ["N", 0.3333, 0.6667, 0.1765], ["N", 0.3333, 0.1667, 0.1765], ["N", 0.5, 0.5, 0.1765], ["N", 0.6667, 0.8333, 0.1765], ["N", 0.5, 0.0, 0.1765], ["N", 0.6667, 0.3333, 0.1765], ["N", 0.8333, 0.6667, 0.1765], ["N", 0.8333, 0.1667, 0.1765], ["Ga", 0.0, 0.5, 0.2174], ["Ga", 0.1667, 0.8333, 0.2174], ["Ga", 0.0, 0.0, 0.2174], ["Ga", 0.1667, 0.3333, 0.2174], ["Ga", 0.3333, 0.6667, 0.2174], ["Ga", 0.3333, 0.1667, 0.2174], ["Ga", 0.5, 0.5, 0.2174], ["Ga", 0.6667, 0.8333, 0.2174], ["Ga", 0.5, 0.0, 0.2174], ["Ga", 0.6667, 0.3333, 0.2174], ["Ga", 0.8333, 0.6667, 0.2174], ["Ga", 0.8333, 0.1667, 0.2174], ["N", 0.1667, 0.6667, 0.2308], ["N", 0.3333, 1.0, 0.2308], ["N", 0.1667, 0.1667, 0.2308], ["N", 0.3333, 0.5, 0.2308], ["N", 0.5, 0.8333, 0.2308], ["N", 0.5, 0.3333, 0.2308], ["N", 0.6667, 0.6667, 0.2308], ["N", 0.8333, 1.0, 0.2308], ["N", 0.6667, 0.1667, 0.2308], ["N", 0.8333, 0.5, 0.2308], ["N", 0.0, 0.8333, 0.2308], ["N", 1.0, 0.3333, 0.2308], ["H", 0.3333, 1.0, 0.2522], ["H", 0.1667, 0.1667, 0.2522], ["H", 0.3333, 0.5, 0.2522], ["H", 0.5, 0.8333, 0.2522], ["H", 0.6667, 0.6667, 0.2522], ["H", 0.6667, 0.1667, 0.2522], ["H", 0.8333, 0.5, 0.2522], ["H", 0.0, 0.8333, 0.2522], ["H", 1.0, 0.3333, 0.2522], ["O", 0.4243, 0.3102, 0.8398], ["O", 0.6157, 0.9358, 0.6723], ["O", 0.8643, 0.9376, 0.6684], ["O", 0.5071, 0.9971, 0.6244], ["Ge", 0.7516, 0.376, 0.6602], ["O", 0.9152, 0.8258, 0.8702], ["O", 0.4709, 0.5628, 0.8089], ["O", 0.7557, 0.1245, 0.8688], ["Ge", 0.108, 0.6129, 0.7623], ["O", 0.6754, 0.46, 0.6774], ["O", 0.8222, 0.958, 0.9136], ["O", 0.3187, 0.0324, 0.8131], ["O", 0.293, 0.8919, 0.9123], ["O", 0.206, 0.7088, 0.6704], ["Ge", 0.7942, 0.2812, 0.8845], ["Tb", 0.2759, 0.3806, 0.8079], ["Tb", 0.0853, 0.5142, 0.8653], ["Ge", 0.7044, 0.8543, 0.6852], ["Ge", 0.6381, 0.6677, 0.6386], ["Ge", 0.0128, 0.486, 0.9289], ["Ge", 0.6419, 0.4247, 0.7144], ["O", 0.1197, 0.2374, 0.7693], ["Ge", 0.5435, 0.009, 0.7531], ["O", 0.642, 0.8104, 0.6227], ["Ge", 0.0446, 0.4712, 0.7007], ["O", 0.3324, 0.6438, 0.626], ["O", 0.4347, 0.2659, 0.9224], ["O", 0.6811, 0.5484, 0.9012], ["O", 0.1843, 0.7317, 0.8599], ["O", 0.6454, 0.2837, 0.8963], ["O", 0.6807, 0.1309, 0.7767], ["O", 0.1269, 0.9795, 0.7665], ["O", 0.0292, 0.8181, 0.8154], ["Ge", 0.6552, 0.0485, 0.6438], ["O", 0.9125, 0.2091, 0.8152], ["Ge", 0.1291, 0.3674, 0.7469], ["O", 0.0078, 0.4543, 0.9631], ["O", 0.7429, 0.6673, 0.8305], ["O", 0.9669, 0.9699, 0.9641], ["Ge", 0.4348, 0.9074, 0.9318], ["O", 0.9869, 0.3316, 0.7258], ["O", 0.5172, 0.4709, 0.7245], ["Ge", 0.2938, 0.1338, 0.8399], ["O", 0.5339, 0.8457, 0.7584], ["O", 0.5023, 0.1863, 0.9713], ["Ge", 0.7732, 0.0668, 0.7984], ["O", 0.2406, 0.1834, 0.7228], ["O", 0.2031, 0.8638, 0.6237], ["O", 0.1292, 0.3629, 0.8433], ["O", 0.351, 0.0, 0.6773], ["O", 0.6728, 0.4719, 0.7915], ["O", 0.7175, 0.3869, 0.9482], ["Ge", 0.1752, 0.9017, 0.7929], ["Ge", 0.6362, 0.6085, 0.8002], ["O", 0.4034, 0.88, 0.9674], ["Ge", 0.3381, 0.6057, 0.9288], ["O", 0.0353, 0.0075, 0.6232], ["O", 0.8841, 0.9785, 0.8281], ["O", 0.3632, 0.2696, 0.7796], ["Ge", 0.5645, 0.2288, 0.9346], ["Ge", 0.8185, 0.9877, 0.9493], ["O", 0.7015, 0.7074, 0.77], ["O", 0.9454, 0.3396, 0.9051], ["O", 0.1498, 0.4591, 0.6748], ["O", 0.2763, 0.2817, 0.9687], ["Ge", 0.9561, 0.9665, 0.8925], ["O", 0.5116, 0.5021, 0.6248], ["O", 0.8135, 0.1393, 0.6269], ["O", 0.4602, 0.7729, 0.9176], ["Ge", 0.3538, 0.356, 0.7105], ["O", 0.1774, 0.5661, 0.911], ["Ge", 0.9006, 0.8322, 0.8341], ["O", 0.6297, 0.9646, 0.8207], ["Ge", 0.5071, 0.1062, 0.6935], ["Ge", 0.0111, 0.8503, 0.9474], ["O", 0.2071, 0.7726, 0.7794], ["Ge", 0.7733, 0.5476, 0.9298], ["Ge", 0.1826, 0.5761, 0.6464], ["O", 0.305, 0.5822, 0.964], ["O", 0.5796, 0.0413, 0.7175], ["Tb", 0.5322, 0.2226, 0.79], ["O", 0.859, 0.1507, 0.9611], ["O", 0.3508, 0.3622, 0.6746], ["O", 0.3678, 0.2092, 0.6257], ["O", 0.4135, 0.0423, 0.7624], ["O", 0.7397, 0.8567, 0.7201], ["O", 0.8227, 0.9908, 0.7721], ["O", 0.2054, 0.349, 0.625], ["Ge", 0.2218, 0.1561, 0.7587], ["O", 0.157, 0.1523, 0.8243], ["O", 0.5461, 0.5026, 0.962], ["Ge", 0.0111, 0.1656, 0.8399], ["O", 0.8548, 0.4263, 0.8611], ["O", 0.8191, 0.7097, 0.629], ["O", 0.4977, 0.2472, 0.7057], ["O", 0.6668, 0.3326, 0.7472], ["O", 0.2493, 0.0267, 0.8689], ["O", 0.7973, 0.5785, 0.7294], ["Ge", 0.7856, 0.4977, 0.7613], ["Ge", 0.605, 0.062, 0.8467], ["O", 0.0591, 0.9287, 0.915], ["O", 0.8459, 0.6881, 0.9561], ["O", 0.0297, 0.128, 0.8755], ["O", 0.9412, 0.5391, 0.7776], ["O", 0.6, 0.209, 0.8345], ["O", 0.2725, 0.4452, 0.725], ["O", 0.7341, 0.3824, 0.625], ["O", 0.1094, 0.6138, 0.7255], ["O", 0.9419, 0.587, 0.9167], ["O", 0.0305, 0.519, 0.6267], ["Ge", 0.2144, 0.8621, 0.6594], ["O", 0.1666, 0.4958, 0.7736], ["Ge", 0.2894, 0.891, 0.8757], ["Ge", 0.9534, 0.8798, 0.6476], ["Ge", 0.3437, 0.3398, 0.6394], ["O", 0.8905, 0.4296, 0.6834], ["O", 0.6694, 0.8513, 0.9632], ["O", 0.5786, 0.0775, 0.9279], ["Tb", 0.6427, 0.4248, 0.8628], ["Ge", 0.4027, 0.3805, 0.9425], ["O", 0.3593, 0.4674, 0.917], ["Ge", 0.6918, 0.8451, 0.7546], ["O", 0.6159, 0.678, 0.6742], ["O", 0.4623, 0.9461, 0.866], ["O", 0.6477, 0.1844, 0.667], ["O", 0.1408, 0.8353, 0.9626], ["O", 0.057, 0.8515, 0.6706]]}, "structure_after_r2scan": {"lattice_angstrom": [[9.567, 5.524, 0.0], [-9.567, 5.524, 0.0], [0.0, 0.0, 47.777]], "sites_fractional": [["Ga", 0.0036, 0.5016, 0.5873], ["Ga", 0.1717, 0.8351, 0.5874], ["Ga", 0.0031, 0.0015, 0.5864], ["Ga", 0.1675, 0.3348, 0.5866], ["Ga", 0.334, 0.6671, 0.5888], ["Ga", 0.3349, 0.1696, 0.5883], ["Ga", 0.5006, 0.4996, 0.5842], ["Ga", 0.6647, 0.8344, 0.5855], ["Ga", 0.5003, 0.0014, 0.5865], ["Ga", 0.6727, 0.3374, 0.5878], ["Ga", 0.836, 0.6704, 0.5875], ["Ga", 0.8319, 0.1652, 0.5886], ["N", 0.1699, 0.6684, 0.5737], ["N", 0.3349, 0.0048, 0.5741], ["N", 0.1692, 0.169, 0.5736], ["N", 0.3352, 0.5021, 0.5732], ["N", 0.4974, 0.8327, 0.5734], ["N", 0.5044, 0.3343, 0.5739], ["N", 0.6693, 0.667, 0.5737], ["N", 0.8344, 0.0002, 0.574], ["N", 0.669, 0.1701, 0.574], ["N", 0.8381, 0.506, 0.5743], ["N", 0.002, 0.8326, 0.5741], ["N", 0.9987, 0.3305, 0.5743], ["Ga", 0.1675, 0.667, 0.5332], ["Ga", 0.3335, 0.001, 0.5332], ["Ga", 0.1675, 0.1673, 0.533], ["Ga", 0.333, 0.5008, 0.5327], ["Ga", 0.4985, 0.8326, 0.5329], ["Ga", 0.5006, 0.3325, 0.533], ["Ga", 0.6677, 0.6669, 0.5325], ["Ga", 0.8338, 0.0008, 0.5331], ["Ga", 0.6673, 0.1673, 0.5332], ["Ga", 0.8343, 0.5011, 0.5332], ["Ga", 0.0004, 0.8328, 0.5331], ["Ga", 0.9994, 0.3325, 0.5333], ["N", 0.0, 0.5, 0.5195], ["N", 0.1667, 0.8333, 0.5195], ["N", 0.0, 0.0, 0.5195], ["N", 0.1667, 0.3333, 0.5195], ["N", 0.3333, 0.6667, 0.5195], ["N", 0.3333, 0.1667, 0.5195], ["N", 0.5, 0.5, 0.5195], ["N", 0.6667, 0.8333, 0.5195], ["N", 0.5, 0.0, 0.5195], ["N", 0.6667, 0.3333, 0.5195], ["N", 0.8333, 0.6667, 0.5195], ["N", 0.8333, 0.1667, 0.5195], ["Ga", 0.0, 0.5, 0.4785], ["Ga", 0.1667, 0.8333, 0.4785], ["Ga", 0.0, 0.0, 0.4785], ["Ga", 0.1667, 0.3333, 0.4785], ["Ga", 0.3333, 0.6667, 0.4785], ["Ga", 0.3333, 0.1667, 0.4785], ["Ga", 0.5, 0.5, 0.4785], ["Ga", 0.6667, 0.8333, 0.4785], ["Ga", 0.5, 0.0, 0.4785], ["Ga", 0.6667, 0.3333, 0.4785], ["Ga", 0.8333, 0.6667, 0.4785], ["Ga", 0.8333, 0.1667, 0.4785], ["N", 0.1667, 0.6667, 0.4651], ["N", 0.3333, 1.0, 0.4651], ["N", 0.1667, 0.1667, 0.4651], ["N", 0.3333, 0.5, 0.4651], ["N", 0.5, 0.8333, 0.4651], ["N", 0.5, 0.3333, 0.4651], ["N", 0.6667, 0.6667, 0.4651], ["N", 0.8333, 1.0, 0.4651], ["N", 0.6667, 0.1667, 0.4651], ["N", 0.8333, 0.5, 0.4651], ["N", 0.0, 0.8333, 0.4651], ["N", 1.0, 0.3333, 0.4651], ["Ga", 0.1667, 0.6667, 0.4242], ["Ga", 0.3333, 1.0, 0.4242], ["Ga", 0.1667, 0.1667, 0.4242], ["Ga", 0.3333, 0.5, 0.4242], ["Ga", 0.5, 0.8333, 0.4242], ["Ga", 0.5, 0.3333, 0.4242], ["Ga", 0.6667, 0.6667, 0.4242], ["Ga", 0.8333, 1.0, 0.4242], ["Ga", 0.6667, 0.1667, 0.4242], ["Ga", 0.8333, 0.5, 0.4242], ["Ga", 0.0, 0.8333, 0.4242], ["Ga", 1.0, 0.3333, 0.4242], ["N", 0.0, 0.5, 0.4108], ["N", 0.1667, 0.8333, 0.4108], ["N", 0.0, 0.0, 0.4108], ["N", 0.1667, 0.3333, 0.4108], ["N", 0.3333, 0.6667, 0.4108], ["N", 0.3333, 0.1667, 0.4108], ["N", 0.5, 0.5, 0.4108], ["N", 0.6667, 0.8333, 0.4108], ["N", 0.5, 0.0, 0.4108], ["N", 0.6667, 0.3333, 0.4108], ["N", 0.8333, 0.6667, 0.4108], ["N", 0.8333, 0.1667, 0.4108], ["Ga", 0.0, 0.5, 0.3698], ["Ga", 0.1667, 0.8333, 0.3698], ["Ga", 0.0, 0.0, 0.3698], ["Ga", 0.1667, 0.3333, 0.3698], ["Ga", 0.3333, 0.6667, 0.3698], ["Ga", 0.3333, 0.1667, 0.3698], ["Ga", 0.5, 0.5, 0.3698], ["Ga", 0.6667, 0.8333, 0.3698], ["Ga", 0.5, 0.0, 0.3698], ["Ga", 0.6667, 0.3333, 0.3698], ["Ga", 0.8333, 0.6667, 0.3698], ["Ga", 0.8333, 0.1667, 0.3698], ["N", 0.1667, 0.6667, 0.3564], ["N", 0.3333, 1.0, 0.3564], ["N", 0.1667, 0.1667, 0.3564], ["N", 0.3333, 0.5, 0.3564], ["N", 0.5, 0.8333, 0.3564], ["N", 0.5, 0.3333, 0.3564], ["N", 0.6667, 0.6667, 0.3564], ["N", 0.8333, 1.0, 0.3564], ["N", 0.6667, 0.1667, 0.3564], ["N", 0.8333, 0.5, 0.3564], ["N", 0.0, 0.8333, 0.3564], ["N", 1.0, 0.3333, 0.3564], ["H", 0.3333, 1.0, 0.3351], ["H", 0.1667, 0.1667, 0.3351], ["H", 0.3333, 0.5, 0.3351], ["H", 0.5, 0.8333, 0.3351], ["H", 0.6667, 0.6667, 0.3351], ["H", 0.6667, 0.1667, 0.3351], ["H", 0.8333, 0.5, 0.3351], ["H", 0.0, 0.8333, 0.3351], ["H", 1.0, 0.3333, 0.3351], ["Ga", 0.9995, 0.4961, 0.0002], ["Ga", 0.1652, 0.834, 0.0002], ["Ga", 0.9972, 1.0, 0.0034], ["Ga", 0.1764, 0.3337, 0.9982], ["Ga", 0.3321, 0.6684, 0.9988], ["Ga", 0.343, 0.17, 0.0003], ["Ga", 0.4996, 0.5035, 0.0003], ["Ga", 0.6625, 0.8343, 0.0017], ["Ga", 0.4896, 0.9941, 0.9987], ["Ga", 0.6487, 0.3235, 0.9969], ["Ga", 0.8286, 0.6647, 0.0006], ["Ga", 0.8357, 0.1681, 0.9994], ["N", 0.1635, 0.6662, 0.0127], ["N", 0.3283, 0.9987, 0.0144], ["N", 0.1694, 0.1631, 0.0132], ["N", 0.3338, 0.5019, 0.0137], ["N", 0.4959, 0.8311, 0.0142], ["N", 0.5, 0.34, 0.0149], ["N", 0.6668, 0.6685, 0.0135], ["N", 0.8315, 0.0013, 0.0148], ["N", 0.6638, 0.1643, 0.011], ["N", 0.8262, 0.494, 0.0109], ["N", 0.9945, 0.8295, 0.0139], ["N", 0.0055, 0.3312, 0.0127], ["Ga", 0.167, 0.6668, 0.0538], ["Ga", 0.3328, 0.0, 0.0545], ["Ga", 0.1682, 0.1672, 0.0542], ["Ga", 0.3334, 0.5003, 0.054], ["Ga", 0.4987, 0.8327, 0.0544], ["Ga", 0.5004, 0.3345, 0.0548], ["Ga", 0.6663, 0.6666, 0.0544], ["Ga", 0.8326, 0.0004, 0.055], ["Ga", 0.6659, 0.1663, 0.0531], ["Ga", 0.8316, 0.4985, 0.0533], ["Ga", 0.9995, 0.8325, 0.0547], ["Ga", 0.0015, 0.3325, 0.0538], ["N", 0.0, 0.5, 0.0678], ["N", 0.1667, 0.8333, 0.0678], ["N", 0.0, 0.0, 0.0678], ["N", 0.1667, 0.3333, 0.0678], ["N", 0.3333, 0.6667, 0.0678], ["N", 0.3333, 0.1667, 0.0678], ["N", 0.5, 0.5, 0.0678], ["N", 0.6667, 0.8333, 0.0678], ["N", 0.5, 0.0, 0.0678], ["N", 0.6667, 0.3333, 0.0678], ["N", 0.8333, 0.6667, 0.0678], ["N", 0.8333, 0.1667, 0.0678], ["Ga", 0.0, 0.5, 0.1087], ["Ga", 0.1667, 0.8333, 0.1087], ["Ga", 0.0, 0.0, 0.1087], ["Ga", 0.1667, 0.3333, 0.1087], ["Ga", 0.3333, 0.6667, 0.1087], ["Ga", 0.3333, 0.1667, 0.1087], ["Ga", 0.5, 0.5, 0.1087], ["Ga", 0.6667, 0.8333, 0.1087], ["Ga", 0.5, 0.0, 0.1087], ["Ga", 0.6667, 0.3333, 0.1087], ["Ga", 0.8333, 0.6667, 0.1087], ["Ga", 0.8333, 0.1667, 0.1087], ["N", 0.1667, 0.6667, 0.1221], ["N", 0.3333, 1.0, 0.1221], ["N", 0.1667, 0.1667, 0.1221], ["N", 0.3333, 0.5, 0.1221], ["N", 0.5, 0.8333, 0.1221], ["N", 0.5, 0.3333, 0.1221], ["N", 0.6667, 0.6667, 0.1221], ["N", 0.8333, 1.0, 0.1221], ["N", 0.6667, 0.1667, 0.1221], ["N", 0.8333, 0.5, 0.1221], ["N", 0.0, 0.8333, 0.1221], ["N", 1.0, 0.3333, 0.1221], ["Ga", 0.1667, 0.6667, 0.1631], ["Ga", 0.3333, 1.0, 0.1631], ["Ga", 0.1667, 0.1667, 0.1631], ["Ga", 0.3333, 0.5, 0.1631], ["Ga", 0.5, 0.8333, 0.1631], ["Ga", 0.5, 0.3333, 0.1631], ["Ga", 0.6667, 0.6667, 0.1631], ["Ga", 0.8333, 1.0, 0.1631], ["Ga", 0.6667, 0.1667, 0.1631], ["Ga", 0.8333, 0.5, 0.1631], ["Ga", 0.0, 0.8333, 0.1631], ["Ga", 1.0, 0.3333, 0.1631], ["N", 0.0, 0.5, 0.1765], ["N", 0.1667, 0.8333, 0.1765], ["N", 0.0, 0.0, 0.1765], ["N", 0.1667, 0.3333, 0.1765], ["N", 0.3333, 0.6667, 0.1765], ["N", 0.3333, 0.1667, 0.1765], ["N", 0.5, 0.5, 0.1765], ["N", 0.6667, 0.8333, 0.1765], ["N", 0.5, 0.0, 0.1765], ["N", 0.6667, 0.3333, 0.1765], ["N", 0.8333, 0.6667, 0.1765], ["N", 0.8333, 0.1667, 0.1765], ["Ga", 0.0, 0.5, 0.2174], ["Ga", 0.1667, 0.8333, 0.2174], ["Ga", 0.0, 0.0, 0.2174], ["Ga", 0.1667, 0.3333, 0.2174], ["Ga", 0.3333, 0.6667, 0.2174], ["Ga", 0.3333, 0.1667, 0.2174], ["Ga", 0.5, 0.5, 0.2174], ["Ga", 0.6667, 0.8333, 0.2174], ["Ga", 0.5, 0.0, 0.2174], ["Ga", 0.6667, 0.3333, 0.2174], ["Ga", 0.8333, 0.6667, 0.2174], ["Ga", 0.8333, 0.1667, 0.2174], ["N", 0.1667, 0.6667, 0.2308], ["N", 0.3333, 1.0, 0.2308], ["N", 0.1667, 0.1667, 0.2308], ["N", 0.3333, 0.5, 0.2308], ["N", 0.5, 0.8333, 0.2308], ["N", 0.5, 0.3333, 0.2308], ["N", 0.6667, 0.6667, 0.2308], ["N", 0.8333, 1.0, 0.2308], ["N", 0.6667, 0.1667, 0.2308], ["N", 0.8333, 0.5, 0.2308], ["N", 0.0, 0.8333, 0.2308], ["N", 1.0, 0.3333, 0.2308], ["H", 0.3333, 1.0, 0.2522], ["H", 0.1667, 0.1667, 0.2522], ["H", 0.3333, 0.5, 0.2522], ["H", 0.5, 0.8333, 0.2522], ["H", 0.6667, 0.6667, 0.2522], ["H", 0.6667, 0.1667, 0.2522], ["H", 0.8333, 0.5, 0.2522], ["H", 0.0, 0.8333, 0.2522], ["H", 1.0, 0.3333, 0.2522], ["O", 0.3962, 0.3201, 0.839], ["O", 0.6156, 0.9415, 0.6729], ["O", 0.8625, 0.935, 0.6699], ["O", 0.5027, 0.9984, 0.6245], ["Ge", 0.7308, 0.376, 0.6599], ["O", 0.8875, 0.8266, 0.8693], ["O", 0.4408, 0.5713, 0.8066], ["O", 0.7266, 0.1329, 0.8694], ["Ge", 0.0787, 0.6287, 0.7607], ["O", 0.6343, 0.4407, 0.6762], ["O", 0.8029, 0.9568, 0.9137], ["O", 0.2858, 0.0397, 0.8129], ["O", 0.2762, 0.9111, 0.9135], ["O", 0.1601, 0.6694, 0.6702], ["Ge", 0.7666, 0.2898, 0.885], ["Tb", 0.2421, 0.3896, 0.8071], ["Tb", 0.0567, 0.5242, 0.8662], ["Ge", 0.7006, 0.8573, 0.6859], ["Ge", 0.6336, 0.6672, 0.6396], ["Ge", 0.9932, 0.4898, 0.9295], ["Ge", 0.5992, 0.4059, 0.7131], ["O", 0.087, 0.2517, 0.7679], ["Ge", 0.5251, 0.0165, 0.7541], ["O", 0.6366, 0.8084, 0.6233], ["Ge", 0.0359, 0.5038, 0.6972], ["O", 0.3211, 0.6458, 0.6272], ["O", 0.4071, 0.2733, 0.9227], ["O", 0.6624, 0.5595, 0.9028], ["O", 0.1538, 0.7439, 0.862], ["O", 0.6209, 0.2963, 0.8973], ["O", 0.6582, 0.1393, 0.778], ["O", 0.0959, 0.9901, 0.7658], ["O", 0.9948, 0.825, 0.8142], ["Ge", 0.6508, 0.0513, 0.644], ["O", 0.8877, 0.2178, 0.8164], ["Ge", 0.0949, 0.383, 0.7457], ["O", 0.982, 0.4483, 0.9633], ["O", 0.7095, 0.6708, 0.8303], ["O", 0.9585, 0.972, 0.9637], ["Ge", 0.4188, 0.9212, 0.9319], ["O", 0.9621, 0.3621, 0.7238], ["O", 0.4791, 0.4551, 0.7247], ["Ge", 0.2654, 0.144, 0.8397], ["O", 0.5158, 0.8526, 0.7596], ["O", 0.4767, 0.1887, 0.9712], ["Ge", 0.7491, 0.0742, 0.7997], ["O", 0.2021, 0.1923, 0.7216], ["O", 0.1844, 0.844, 0.625], ["O", 0.103, 0.3706, 0.8445], ["O", 0.3489, 0.9567, 0.6784], ["O", 0.6408, 0.4764, 0.7899], ["O", 0.6933, 0.3899, 0.9498], ["Ge", 0.1425, 0.9121, 0.7924], ["Ge", 0.6064, 0.6129, 0.7992], ["O", 0.3961, 0.8902, 0.9675], ["Ge", 0.3226, 0.6203, 0.9283], ["O", 0.0289, 0.0036, 0.6239], ["O", 0.8535, 0.9858, 0.829], ["O", 0.3273, 0.2727, 0.779], ["Ge", 0.5369, 0.2369, 0.9349], ["Ge", 0.8064, 0.9863, 0.9494], ["O", 0.6867, 0.7198, 0.7707], ["O", 0.921, 0.3482, 0.9047], ["O", 0.1188, 0.4354, 0.6751], ["O", 0.2277, 0.2963, 0.9634], ["Ge", 0.9353, 0.9661, 0.8922], ["O", 0.5033, 0.5036, 0.6253], ["O", 0.8084, 0.1404, 0.6269], ["O", 0.4412, 0.7876, 0.9165], ["Ge", 0.3147, 0.3656, 0.7099], ["O", 0.1566, 0.5738, 0.9115], ["Ge", 0.8671, 0.8369, 0.8336], ["O", 0.6035, 0.9723, 0.8216], ["Ge", 0.4938, 0.0956, 0.6933], ["Ge", 0.9986, 0.8493, 0.947], ["O", 0.1755, 0.783, 0.7796], ["Ge", 0.7511, 0.5518, 0.9313], ["Ge", 0.1637, 0.5415, 0.6446], ["O", 0.289, 0.5952, 0.9633], ["O", 0.5738, 0.0475, 0.7189], ["Tb", 0.5002, 0.2275, 0.7902], ["O", 0.8433, 0.1482, 0.9611], ["O", 0.3379, 0.3763, 0.6742], ["O", 0.3523, 0.2102, 0.6264], ["O", 0.3909, 0.044, 0.7626], ["O", 0.7307, 0.8672, 0.7211], ["O", 0.8022, 0.0018, 0.7731], ["O", 0.1969, 0.3588, 0.6251], ["Ge", 0.1856, 0.1666, 0.7577], ["O", 0.1271, 0.1601, 0.8241], ["O", 0.5206, 0.501, 0.9619], ["Ge", 0.9853, 0.1739, 0.8411], ["O", 0.8252, 0.4345, 0.8614], ["O", 0.8139, 0.707, 0.6303], ["O", 0.4633, 0.2248, 0.7045], ["O", 0.633, 0.3297, 0.747], ["O", 0.2245, 0.0398, 0.8692], ["O", 0.754, 0.5694, 0.7262], ["Ge", 0.7501, 0.5012, 0.759], ["Ge", 0.5758, 0.0691, 0.8472], ["O", 0.0356, 0.9198, 0.9139], ["O", 0.8318, 0.6912, 0.9576], ["O", 0.0068, 0.1302, 0.8761], ["O", 0.9096, 0.5564, 0.7749], ["O", 0.5678, 0.2145, 0.8352], ["O", 0.2477, 0.463, 0.7258], ["O", 0.7129, 0.3819, 0.6248], ["O", 0.0936, 0.64, 0.7242], ["O", 0.9199, 0.5903, 0.9181], ["O", 0.0149, 0.4927, 0.6249], ["Ge", 0.1978, 0.8387, 0.6606], ["O", 0.1324, 0.5091, 0.7729], ["Ge", 0.2633, 0.9038, 0.8769], ["Ge", 0.9493, 0.8765, 0.6486], ["Ge", 0.3354, 0.3457, 0.6394], ["O", 0.8788, 0.4608, 0.6804], ["O", 0.66, 0.8473, 0.9636], ["O", 0.5607, 0.0915, 0.9279], ["Tb", 0.6164, 0.4385, 0.8637], ["Ge", 0.3725, 0.3899, 0.9418], ["O", 0.3521, 0.4898, 0.9153], ["Ge", 0.6752, 0.8563, 0.755], ["O", 0.6102, 0.6803, 0.6751], ["O", 0.4328, 0.9511, 0.8661], ["O", 0.6388, 0.184, 0.6675], ["O", 0.1276, 0.8333, 0.9625], ["O", 0.0534, 0.8513, 0.6723]]}, "definitions": "The barrier for holes is the channel's valence edge less the insulator's, and that for electrons is the insulator's conduction edge less the channel's. By our own rule, the glass's valence edge passes over one filled level for every 20 anions, which in oxides usually puts it 0.2 to 0.7 eV under the highest, and with nitrogen can put it further. Its conduction edge passes over up to as many empty levels that are spread over fewer than ten atoms.", "run_times": ["r²SCAN and HSE06 on the channel's crystal in our DFT code (4 atoms): 11 s on 16 vCPUs (Intel Xeon).", "melt, quench and vibrations of the glass with PET-MAD, 6 runs (112 atoms): 1,590 to 2,418 s each on 4 vCPUs (AMD EPYC, Intel Xeon).", "r²SCAN relaxation of the glass in our DFT code, 6 runs (112 atoms): 194 to 438 s each on 16 vCPUs (AMD EPYC, Intel Xeon).", "levels of the glass in our DFT code, once with HSE06 and twice with dielectric-dependent PBE0, 6 runs (112 atoms): 429 to 1,255 s each on 16 vCPUs (AMD EPYC, Intel Xeon).", "melt and quench of the insulator on the channel with PET-MAD, 10 runs (295 atoms): 761 to 1,491 s each on 16 vCPUs (AMD EPYC, Intel Xeon).", "r²SCAN relaxation of the stack in our DFT code, 10 runs (385 atoms): 508 to 1,031 s each on 16 vCPUs (AMD EPYC, Intel Xeon)."]}